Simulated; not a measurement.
{"formula": "La3Ga5ZrO14", "space_group": "P321", "property": "electric field gradients and quadrupole couplings", "method": {"name": "r²SCAN", "program": "dft", "known_error": "In our tests on 74 crystals, 83 quadrupole couplings of various elements lay typically 10% from the measured ones, and within 25% four times in five, though small ones can be far off."}, "notes": ["The gradients are for atoms at rest. Vzz is the tensor's principal value of largest size. A coupling is the size of eQVzz/h, for the isotope's tabulated quadrupole moment Q (Stone, IAEA, INDC(NDS)-0833, 2021). A site's number counts its element's sites in the structure's order.", "The remaining notes are on the crystal's structure and ground state.", "The gap in r²SCAN is typically 20 to 30% too narrow, by our tests."], "caution": "Some of these results are doubtful; see the notes after them.", "values": {"sites": {"La": {"Vzz_1e21_V_per_m2": -8.36, "asymmetry": 0.48, "isotope": "139La", "quadrupole_coupling_size_MHz": 41.7, "highest_NQR_line_MHz": 8.72}, "Ga1": {"Vzz_1e21_V_per_m2": -6.07, "asymmetry": 0.0, "Vzz_axis": "along c (towards a neighbouring O)", "isotope": "69Ga", "quadrupole_coupling_size_MHz": 25.1, "highest_NQR_line_MHz": 12.6}, "Ga2": {"Vzz_1e21_V_per_m2": -5.3, "asymmetry": 0.32, "Vzz_axis": "at 26° to its shortest bond (to O)", "isotope": "69Ga", "quadrupole_coupling_size_MHz": 21.9, "highest_NQR_line_MHz": 11.1}, "Zr": {"Vzz_1e21_V_per_m2": -6.06, "asymmetry": 0.0, "isotope": "91Zr", "quadrupole_coupling_size_MHz": 25.8, "highest_NQR_line_MHz": 7.74}, "O1": {"Vzz_1e21_V_per_m2": 6.29, "asymmetry": 0.0, "isotope": "17O", "quadrupole_coupling_size_MHz": 3.9, "highest_NQR_line_MHz": 1.17}, "O2": {"Vzz_1e21_V_per_m2": 5.98, "asymmetry": 0.24, "isotope": "17O", "quadrupole_coupling_size_MHz": 3.7, "highest_NQR_line_MHz": 1.1}, "O3": {"Vzz_1e21_V_per_m2": 4.72, "asymmetry": 0.91, "isotope": "17O", "quadrupole_coupling_size_MHz": 2.92, "highest_NQR_line_MHz": 0.785}}}, "structure": {"cell": {"a": 8.301, "c": 5.168}, "sites": [["La", "3e", 0.4267, 0, 0], ["Ga", "2d", "1/3", "2/3", 0.469], ["Ga", "3f", 0.7529, 0, 0.5], ["Zr", "1a", 0, 0, 0], ["O", "2d", "1/3", "2/3", 0.818], ["O", "6g", 0.083, 0.2295, 0.7551], ["O", "6g", 0.1467, 0.6875, 0.3032]], "relaxed_in": "r²SCAN", "starting_structure": "a calculated one from the Materials Project"}, "ground_state": {"method": "r²SCAN", "program": "dft", "energy_above_hull_meV_per_atom": 4, "magnetic_order": "none"}, "notes_on_the_results": {"notes": ["By Löwdin's projections, Ga1's p orbital along the axis of Vzz holds 0.47 electrons, and the two across it 0.43 each on average; Ga2's p orbital along the axis of Vzz holds 0.45 electrons, and the two across it 0.43 each on average. These counts move charge from anions to cations, so they compare only between sites with like neighbours, and to about 0.03 electron. In our tests an imbalance of under 0.2 electron followed the gradient poorly.", "Where the asymmetry is near 1, Vzz's sign and axis say little."]}, "run_times": {"this_property": ["r²SCAN single point with electric field gradients (23 atoms, 175 k-points): 39 s on 4 vCPUs (AMD EPYC).", "r²SCAN single point (23 atoms, 175 k-points): 47 s on 4 vCPUs (AMD EPYC).", "Together these used 5.7 vCPU-minutes."]}}